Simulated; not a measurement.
{"formula": "Mn3Co4Sb", "space_group": "I4/mmm", "property": "orbital make-up of the electronic states", "method": {"name": "r²SCAN, with Löwdin's projections of the states", "program": "our DFT code", "known_error": "In our tests on 61 crystals, our DFT code and VASP agreed within 0.05 eV on a centre and 1 point on a share nine times in ten, but another choice of orbitals often changes a share by 10 to 60% of itself, and typically moves a centre by 0.1 eV, or by 0.3 for an early metal's d and 0.7 for a metal's p."}, "notes": ["Our DFT code projects the states on free atoms' orbitals, made orthogonal by Löwdin's method, and our own script averages over energy, so counts and shares are approximate.", "A shell's centre is the mean energy of the middle 80% of its filled states, over all its element's atoms, and its marks are the means around their 10% and 90% points. Its count includes its share of the bonds, so a formally empty shell has one too.", "Energies are from the Fermi level, and states are counted down to −12 eV, or −17 for Sb 5s and Sb 5p. A shell may have gaps between its marks, so its centre is a mean and needn't be a level. Weight in a distant band can pull a mark far out, and the centre too.", "Densities of states are of both spins, and are converged to about 5%, except beside narrow peaks and in dips. Those at the Fermi level are averaged over about 0.1 eV, so beside a steep edge they take in its tail.", "The rest of the states lies in shells that aren't named, such as most elements' outer s, or in no orbital, as between the atoms. Most metals' empty p shells aren't projected on, so their neighbours' counts and shares take in part of that weight.", "These states are calculated without spin–orbit coupling, which would split Sb 5p.", "The remaining notes are on the crystal's structure and ground state.", "r²SCAN puts the magnetic metals Cr, Fe and Co too low in energy beside many of their compounds, so one that has been made can seem unstable, most of all where that element is among its competing phases.", "r²SCAN can give a metal moments that are too large, or that the real one lacks, and can choose the wrong order.", "r²SCAN's large moments on Mn made several metals' volumes over 5% too large in our tests."], "structure": {"cell": {"a": 4.117, "c": 11.693}, "sites": [["Mn", "2a", 0, 0, 0], ["Mn", "4e", 0, 0, 0.2494], ["Co", "8g", 0, 0.5, 0.1297], ["Sb", "2b", 0, 0, 0.5]], "relaxed_in": "r²SCAN", "starting_structure": "a guess, made by putting other elements into another crystal's structure, and relaxing or resizing it with learned potentials"}, "values": {"filled_shells": {"Mn 3d": {"electrons_per_atom": 5.7, "centre_eV": -2.13, "lower_mark_eV": -4.1, "upper_mark_eV": -0.7}, "Co 3d": {"electrons_per_atom": 8.0, "centre_eV": -1.76, "lower_mark_eV": -3.7, "upper_mark_eV": -0.6}, "Sb 5s": {"electrons_per_atom": 1.5, "centre_eV": -10.95, "lower_mark_eV": -12.0, "upper_mark_eV": -5.0}, "Sb 5p": {"electrons_per_atom": 3.7, "centre_eV": -5.06, "lower_mark_eV": -7.0, "upper_mark_eV": -1.8}}, "states_at_the_fermi_level_per_eV_per_atom": 0.4, "mean_states_per_eV_per_atom_in_ranges_from_the_fermi_level": {"−1.5 to 0 eV": 2.04, "−0.3 to 0 eV": 0.68, "0 to 0.3 eV": 0.25, "0 to 1.5 eV": 0.21}, "shares_at_the_fermi_level_percent": {"Co 3d": 47, "Mn 3d": 38, "Sb 5p": 3, "Sb 5s": 1, "the rest": 10}, "states_at_the_fermi_level_per_eV_per_atom_of_its_element": {"Mn 3d": 0.41, "Co 3d": 0.38, "Sb 5s": 0.039, "Sb 5p": 0.11}}, "ground_state": {"method": "r²SCAN", "program": "our DFT code", "energy_above_hull_meV_per_atom": 18, "magnetic_order": "ferromagnetic"}, "notes_on_the_results": {"notes": ["Within 1.5 eV of the Fermi level the density of states, per eV and atom and averaged over about 0.1 eV, is highest (3.31) at −1.10 eV. It stays above half of that from −1.68 to −0.58 eV, which reaches beyond those 1.5 eV. Within 1.5 eV of the Fermi level it is lowest (0.17) at +1.30 eV."]}, "run_times": {"this_property": ["Our DFT code, r²SCAN single point with density of states (8 atoms, 9×9×9 k-mesh, 17×17×17 k-mesh for the density of states, spin-polarised): 42 s on 16 vCPUs (AMD EPYC)."]}}